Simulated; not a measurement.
{"formula": "HoReB4", "space_group": "Pbam", "property": "Bader charges", "method": {"name": "r²SCAN, with Bader's analysis of the density", "program": "our DFT code", "known_error": "In our tests on ten compounds of lanthanides with 4f in the core, our DFT code's charge on the lanthanide was 0.03 to 0.08 e higher than VASP's, and no other element's differed by more."}, "notes": ["Sites are numbered by element in the order of the structure's list, and are given only where an element's atoms differ by 0.05 e or more.", "A Bader charge is not an oxidation state: in a salt it's usually smaller, and in an alloy it also counts how the atoms share the space.", "Our own script averages the atoms' charges, and gives any maximum of the density on a bond between two like atoms of a non-metal or metalloid to those atoms.", "Electrons between the atoms, as in an electride, count as an atom's unless the density has a maximum there.", "The values leave out spin–orbit coupling.", "The remaining notes are on the crystal's structure and ground state.", "Ho is calculated as trivalent, with its 4f electrons held in the core, so their moment and levels are left out. Its PAW file is pslibrary's, regenerated with an added f projector that was set by agreement with VASP.", "The ground state's values with spin–orbit coupling are our DFT code's without it, plus the changes that VASP finds in r²SCAN, since our DFT code can't add it with our PAW files that hold 4f electrons in the core."], "values": {"mean_charges_e": {"Ho": 1.69, "Re": 0.34, "B": -0.51}, "charges_of_unlike_sites_e": {"B1": -0.5, "B2": -0.54, "B3": -0.46, "B4": -0.54}, "mean_basin_volumes_Å3": {"Ho": 13.2, "Re": 14.5, "B": 8.5}}, "structure": {"cell": {"a": 5.943, "b": 11.495, "c": 3.598}, "sites": [["Ho", "4g", 0.1263, 0.1501, 0], ["Re", "4g", 0.1329, 0.4129, 0], ["B", "4h", 0.0227, 0.6923, 0.5], ["B", "4h", 0.114, 0.5475, 0.5], ["B", "4h", 0.1366, 0.9687, 0.5], ["B", "4h", 0.2124, 0.8153, 0.5]], "relaxed_in": "r²SCAN", "starting_structure": "a calculated one from the Materials Project"}, "ground_state": {"method": "r²SCAN", "program": "our DFT code", "energy_above_hull_meV_per_atom": 0, "magnetic_order_without_4f_moments": "none"}, "run_times": {"this_property": ["Our DFT code, r²SCAN single point with Bader charges (24 atoms, 360 k-points): 31 s on 16 vCPUs (AMD EPYC)."]}}